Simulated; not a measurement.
{"material": "amorphous SnSrO₃ on GaN", "family": "amorphous insulators on GaN and silicon carbide", "design": {"channel": "GaN", "host": "Sr", "guest": "Sn", "share": 0.5, "nitrogen": 0}, "what": "one periodic stack of amorphous SnSrO₃ and GaN(0001), with two interfaces", "formula": "Ga120Sn22Sr22H18N120O75", "method": "Quenched from the melt with the learned potential PET-MAD, and partly relaxed in r²SCAN with the channel's inner planes held. The barriers use this stack's line-up, HSE06 edges for the channel, and dielectric-dependent PBE0 edges for the vibrating glass. The channel is two mirrored halves, whose backs are capped with hydrogen and face each other across a gap.", "check_against_measurements": {"summary": "Barriers for holes were compared with 18 photoemission values from three groups, mostly of simple oxides on GaN. A change of insulator within one group's values was 0.63 eV off, against 1.03 eV for predicting no change, but among the metal oxides alone it was hardly better than predicting no change. Barriers for electrons failed the same check (1.6 eV off, no better than no change), and oxynitrides, the interface's own dipole and the other properties are unchecked.", "properties": {"barrier for holes": {"bar": "missed, with an error in a change of 0.63 eV, where 0.5 was allowed and predicting no change gives 1.03", "least_change_taken_as_resolved": "0.65 eV"}}, "failed": {"barrier for electrons": "an error in a change of 1.63 eV, against a bar of 0.50 and 1.60 for predicting no change"}}, "known_limit": "Against 12 measured cases on GaN and SiC, ten of this method's conduction edges were within about 0.8 eV, as often high as low. MgO's was about 3 eV too low, and that of an oxide of Al and Ti 1.5 eV too high. So a change in the barrier for electrons between insulators was no better than predicting none.", "caveats": ["By our own rule, a cell is partly crystallised if its cations' strongest Bragg peak is over half a perfect crystal's. Glassy ones have 0.15 to 0.4 of it, and some lie between.", "The hybrid's gaps of these glasses can miss those of real films by about 2 eV either way. Silica's is 9.9 eV against a measured 8.9 (Afanas'ev and Stesmans, 2000), and MgO's barriers on GaN are 2.3 eV for holes and 0.1 for electrons, against a measured 1.2 and 2.8 (Supardan and colleagues, 2019)."], "quench_ps": 13.8, "partly_crystallised": false, "strongest_bragg_peak_of_the_cations": 0.231, "barriers_ev": {"electrons": 0.787, "holes": 0.311}, "r2scan_gap_at_one_k_point_ev": 1.65, "largest_force_left_ev_angstrom": 0.056, "structure_from_learned_potential": {"lattice_angstrom": [[9.567, 5.524, 0.0], [-9.567, 5.524, 0.0], [0.0, 0.0, 49.072]], "sites_fractional": [["Ga", 0.0007, 0.5037, 0.5738], ["Ga", 0.1644, 0.8353, 0.5728], ["Ga", 0.9992, 0.0026, 0.5725], ["Ga", 0.1707, 0.3385, 0.572], ["Ga", 0.3327, 0.6683, 0.5717], ["Ga", 0.3339, 0.1688, 0.5647], ["Ga", 0.4978, 0.5015, 0.5729], ["Ga", 0.6661, 0.8343, 0.5646], ["Ga", 0.5012, 0.0013, 0.5706], ["Ga", 0.6619, 0.3305, 0.571], ["Ga", 0.8328, 0.6652, 0.5734], ["Ga", 0.8359, 0.1707, 0.5734], ["N", 0.1673, 0.6709, 0.5589], ["N", 0.3331, 0.001, 0.558], ["N", 0.1657, 0.1679, 0.5582], ["N", 0.3351, 0.5036, 0.5586], ["N", 0.4994, 0.8337, 0.5573], ["N", 0.4983, 0.3374, 0.5573], ["N", 0.667, 0.6667, 0.5587], ["N", 0.8332, 0.0033, 0.5585], ["N", 0.6692, 0.1674, 0.5587], ["N", 0.8308, 0.4989, 0.5593], ["N", 0.9972, 0.834, 0.5598], ["N", 0.0018, 0.3365, 0.5595], ["Ga", 0.1662, 0.6667, 0.5194], ["Ga", 0.3328, 0.9983, 0.5181], ["Ga", 0.1652, 0.1671, 0.5182], ["Ga", 0.3337, 0.5005, 0.5191], ["Ga", 0.4982, 0.8328, 0.5177], ["Ga", 0.5013, 0.3353, 0.5178], ["Ga", 0.667, 0.6648, 0.5185], ["Ga", 0.8349, 0.0024, 0.5183], ["Ga", 0.6678, 0.167, 0.519], ["Ga", 0.834, 0.5002, 0.5195], ["Ga", 0.9995, 0.833, 0.5196], ["Ga", 0.0002, 0.3346, 0.5196], ["N", 0.0, 0.5, 0.5058], ["N", 0.1667, 0.8333, 0.5058], ["N", 0.0, 0.0, 0.5058], ["N", 0.1667, 0.3333, 0.5058], ["N", 0.3333, 0.6667, 0.5058], ["N", 0.3333, 0.1667, 0.5058], ["N", 0.5, 0.5, 0.5058], ["N", 0.6667, 0.8333, 0.5058], ["N", 0.5, 0.0, 0.5058], ["N", 0.6667, 0.3333, 0.5058], ["N", 0.8333, 0.6667, 0.5058], ["N", 0.8333, 0.1667, 0.5058], ["Ga", 0.0, 0.5, 0.4659], ["Ga", 0.1667, 0.8333, 0.4659], ["Ga", 0.0, 0.0, 0.4659], ["Ga", 0.1667, 0.3333, 0.4659], ["Ga", 0.3333, 0.6667, 0.4659], ["Ga", 0.3333, 0.1667, 0.4659], ["Ga", 0.5, 0.5, 0.4659], ["Ga", 0.6667, 0.8333, 0.4659], ["Ga", 0.5, 0.0, 0.4659], ["Ga", 0.6667, 0.3333, 0.4659], ["Ga", 0.8333, 0.6667, 0.4659], ["Ga", 0.8333, 0.1667, 0.4659], ["N", 0.1667, 0.6667, 0.4529], ["N", 0.3333, 1.0, 0.4529], ["N", 0.1667, 0.1667, 0.4529], ["N", 0.3333, 0.5, 0.4529], ["N", 0.5, 0.8333, 0.4529], ["N", 0.5, 0.3333, 0.4529], ["N", 0.6667, 0.6667, 0.4529], ["N", 0.8333, 1.0, 0.4529], ["N", 0.6667, 0.1667, 0.4529], ["N", 0.8333, 0.5, 0.4529], ["N", 0.0, 0.8333, 0.4529], ["N", 1.0, 0.3333, 0.4529], ["Ga", 0.1667, 0.6667, 0.413], ["Ga", 0.3333, 1.0, 0.413], ["Ga", 0.1667, 0.1667, 0.413], ["Ga", 0.3333, 0.5, 0.413], ["Ga", 0.5, 0.8333, 0.413], ["Ga", 0.5, 0.3333, 0.413], ["Ga", 0.6667, 0.6667, 0.413], ["Ga", 0.8333, 1.0, 0.413], ["Ga", 0.6667, 0.1667, 0.413], ["Ga", 0.8333, 0.5, 0.413], ["Ga", 0.0, 0.8333, 0.413], ["Ga", 1.0, 0.3333, 0.413], ["N", 0.0, 0.5, 0.3999], ["N", 0.1667, 0.8333, 0.3999], ["N", 0.0, 0.0, 0.3999], ["N", 0.1667, 0.3333, 0.3999], ["N", 0.3333, 0.6667, 0.3999], ["N", 0.3333, 0.1667, 0.3999], ["N", 0.5, 0.5, 0.3999], ["N", 0.6667, 0.8333, 0.3999], ["N", 0.5, 0.0, 0.3999], ["N", 0.6667, 0.3333, 0.3999], ["N", 0.8333, 0.6667, 0.3999], ["N", 0.8333, 0.1667, 0.3999], ["Ga", 0.0, 0.5, 0.3601], ["Ga", 0.1667, 0.8333, 0.3601], ["Ga", 0.0, 0.0, 0.3601], ["Ga", 0.1667, 0.3333, 0.3601], ["Ga", 0.3333, 0.6667, 0.3601], ["Ga", 0.3333, 0.1667, 0.3601], ["Ga", 0.5, 0.5, 0.3601], ["Ga", 0.6667, 0.8333, 0.3601], ["Ga", 0.5, 0.0, 0.3601], ["Ga", 0.6667, 0.3333, 0.3601], ["Ga", 0.8333, 0.6667, 0.3601], ["Ga", 0.8333, 0.1667, 0.3601], ["N", 0.1667, 0.6667, 0.347], ["N", 0.3333, 1.0, 0.347], ["N", 0.1667, 0.1667, 0.347], ["N", 0.3333, 0.5, 0.347], ["N", 0.5, 0.8333, 0.347], ["N", 0.5, 0.3333, 0.347], ["N", 0.6667, 0.6667, 0.347], ["N", 0.8333, 1.0, 0.347], ["N", 0.6667, 0.1667, 0.347], ["N", 0.8333, 0.5, 0.347], ["N", 0.0, 0.8333, 0.347], ["N", 1.0, 0.3333, 0.347], ["H", 0.3333, 1.0, 0.3262], ["H", 0.1667, 0.1667, 0.3262], ["H", 0.3333, 0.5, 0.3262], ["H", 0.5, 0.8333, 0.3262], ["H", 0.6667, 0.6667, 0.3262], ["H", 0.6667, 0.1667, 0.3262], ["H", 0.8333, 0.5, 0.3262], ["H", 0.0, 0.8333, 0.3262], ["H", 1.0, 0.3333, 0.3262], ["Ga", 0.003, 0.5039, 0.001], ["Ga", 0.1698, 0.8346, 0.0023], ["Ga", 0.0037, 0.9979, 0.9971], ["Ga", 0.1688, 0.336, 0.9982], ["Ga", 0.3367, 0.6684, 0.9974], ["Ga", 0.336, 0.1719, 0.9994], ["Ga", 0.4991, 0.5059, 0.9985], ["Ga", 0.6703, 0.8331, 0.9989], ["Ga", 0.5017, 0.0036, 0.0005], ["Ga", 0.6698, 0.3328, 0.0105], ["Ga", 0.8334, 0.6684, 0.0], ["Ga", 0.8414, 0.1714, 0.9982], ["N", 0.1712, 0.6672, 0.0135], ["N", 0.3374, 0.0066, 0.0139], ["N", 0.1673, 0.1683, 0.0116], ["N", 0.3328, 0.5003, 0.0127], ["N", 0.5036, 0.837, 0.012], ["N", 0.5031, 0.3378, 0.0131], ["N", 0.6658, 0.6663, 0.0134], ["N", 0.8385, 0.0034, 0.0117], ["N", 0.6727, 0.1663, 0.0137], ["N", 0.8355, 0.503, 0.0144], ["N", 0.0008, 0.833, 0.0134], ["N", 0.0034, 0.3358, 0.0128], ["Ga", 0.1685, 0.6668, 0.0529], ["Ga", 0.334, 0.0012, 0.0531], ["Ga", 0.1656, 0.1666, 0.0519], ["Ga", 0.3327, 0.5002, 0.0522], ["Ga", 0.5002, 0.8326, 0.0521], ["Ga", 0.4971, 0.3341, 0.0536], ["Ga", 0.6662, 0.6666, 0.0526], ["Ga", 0.8345, 0.0002, 0.0517], ["Ga", 0.6677, 0.1632, 0.054], ["Ga", 0.8367, 0.5038, 0.0543], ["Ga", 0.0001, 0.8342, 0.0528], ["Ga", 0.0008, 0.3331, 0.0524], ["N", 0.0, 0.5, 0.066], ["N", 0.1667, 0.8333, 0.066], ["N", 0.0, 0.0, 0.066], ["N", 0.1667, 0.3333, 0.066], ["N", 0.3333, 0.6667, 0.066], ["N", 0.3333, 0.1667, 0.066], ["N", 0.5, 0.5, 0.066], ["N", 0.6667, 0.8333, 0.066], ["N", 0.5, 0.0, 0.066], ["N", 0.6667, 0.3333, 0.066], ["N", 0.8333, 0.6667, 0.066], ["N", 0.8333, 0.1667, 0.066], ["Ga", 0.0, 0.5, 0.1059], ["Ga", 0.1667, 0.8333, 0.1059], ["Ga", 0.0, 0.0, 0.1059], ["Ga", 0.1667, 0.3333, 0.1059], ["Ga", 0.3333, 0.6667, 0.1059], ["Ga", 0.3333, 0.1667, 0.1059], ["Ga", 0.5, 0.5, 0.1059], ["Ga", 0.6667, 0.8333, 0.1059], ["Ga", 0.5, 0.0, 0.1059], ["Ga", 0.6667, 0.3333, 0.1059], ["Ga", 0.8333, 0.6667, 0.1059], ["Ga", 0.8333, 0.1667, 0.1059], ["N", 0.1667, 0.6667, 0.1189], ["N", 0.3333, 1.0, 0.1189], ["N", 0.1667, 0.1667, 0.1189], ["N", 0.3333, 0.5, 0.1189], ["N", 0.5, 0.8333, 0.1189], ["N", 0.5, 0.3333, 0.1189], ["N", 0.6667, 0.6667, 0.1189], ["N", 0.8333, 1.0, 0.1189], ["N", 0.6667, 0.1667, 0.1189], ["N", 0.8333, 0.5, 0.1189], ["N", 0.0, 0.8333, 0.1189], ["N", 1.0, 0.3333, 0.1189], ["Ga", 0.1667, 0.6667, 0.1588], ["Ga", 0.3333, 1.0, 0.1588], ["Ga", 0.1667, 0.1667, 0.1588], ["Ga", 0.3333, 0.5, 0.1588], ["Ga", 0.5, 0.8333, 0.1588], ["Ga", 0.5, 0.3333, 0.1588], ["Ga", 0.6667, 0.6667, 0.1588], ["Ga", 0.8333, 1.0, 0.1588], ["Ga", 0.6667, 0.1667, 0.1588], ["Ga", 0.8333, 0.5, 0.1588], ["Ga", 0.0, 0.8333, 0.1588], ["Ga", 1.0, 0.3333, 0.1588], ["N", 0.0, 0.5, 0.1718], ["N", 0.1667, 0.8333, 0.1718], ["N", 0.0, 0.0, 0.1718], ["N", 0.1667, 0.3333, 0.1718], ["N", 0.3333, 0.6667, 0.1718], ["N", 0.3333, 0.1667, 0.1718], ["N", 0.5, 0.5, 0.1718], ["N", 0.6667, 0.8333, 0.1718], ["N", 0.5, 0.0, 0.1718], ["N", 0.6667, 0.3333, 0.1718], ["N", 0.8333, 0.6667, 0.1718], ["N", 0.8333, 0.1667, 0.1718], ["Ga", 0.0, 0.5, 0.2117], ["Ga", 0.1667, 0.8333, 0.2117], ["Ga", 0.0, 0.0, 0.2117], ["Ga", 0.1667, 0.3333, 0.2117], ["Ga", 0.3333, 0.6667, 0.2117], ["Ga", 0.3333, 0.1667, 0.2117], ["Ga", 0.5, 0.5, 0.2117], ["Ga", 0.6667, 0.8333, 0.2117], ["Ga", 0.5, 0.0, 0.2117], ["Ga", 0.6667, 0.3333, 0.2117], ["Ga", 0.8333, 0.6667, 0.2117], ["Ga", 0.8333, 0.1667, 0.2117], ["N", 0.1667, 0.6667, 0.2247], ["N", 0.3333, 1.0, 0.2247], ["N", 0.1667, 0.1667, 0.2247], ["N", 0.3333, 0.5, 0.2247], ["N", 0.5, 0.8333, 0.2247], ["N", 0.5, 0.3333, 0.2247], ["N", 0.6667, 0.6667, 0.2247], ["N", 0.8333, 1.0, 0.2247], ["N", 0.6667, 0.1667, 0.2247], ["N", 0.8333, 0.5, 0.2247], ["N", 0.0, 0.8333, 0.2247], ["N", 1.0, 0.3333, 0.2247], ["H", 0.3333, 1.0, 0.2455], ["H", 0.1667, 0.1667, 0.2455], ["H", 0.3333, 0.5, 0.2455], ["H", 0.5, 0.8333, 0.2455], ["H", 0.6667, 0.6667, 0.2455], ["H", 0.6667, 0.1667, 0.2455], ["H", 0.8333, 0.5, 0.2455], ["H", 0.0, 0.8333, 0.2455], ["H", 1.0, 0.3333, 0.2455], ["Sn", 0.1163, 0.957, 0.766], ["O", 0.1832, 0.9207, 0.6916], ["Sr", 0.3161, 0.1773, 0.8169], ["Sr", 0.365, 0.5905, 0.7258], ["O", 0.4763, 0.9447, 0.7165], ["O", 0.4109, 0.9559, 0.6595], ["Sn", 0.6623, 0.4803, 0.6276], ["Sn", 0.4964, 0.4633, 0.887], ["Sn", 0.3156, 0.8341, 0.8004], ["O", 0.233, 0.8659, 0.7665], ["O", 0.2769, 0.9415, 0.8285], ["O", 0.6904, 0.8298, 0.9622], ["O", 0.4935, 0.9825, 0.607], ["O", 0.2012, 0.6577, 0.7145], ["Sr", 0.9825, 0.8555, 0.6414], ["O", 0.8228, 0.6524, 0.9631], ["Sr", 0.1147, 0.1113, 0.915], ["O", 0.6206, 0.798, 0.7281], ["O", 0.1894, 0.3387, 0.6089], ["O", 0.3596, 0.6681, 0.9609], ["O", 0.1987, 0.6864, 0.6553], ["O", 0.6097, 0.3045, 0.6067], ["O", 0.9957, 0.0239, 0.6088], ["O", 0.0344, 0.269, 0.884], ["O", 0.8267, 0.3378, 0.7038], ["O", 0.5988, 0.6774, 0.8116], ["Sr", 0.7082, 0.674, 0.7639], ["O", 0.419, 0.3794, 0.8495], ["Sn", 0.0008, 0.366, 0.9419], ["O", 0.083, 0.1354, 0.6611], ["O", 0.9564, 0.7763, 0.7543], ["Sr", 0.0677, 0.6946, 0.9295], ["O", 0.3162, 0.1537, 0.7648], ["Sr", 0.3117, 0.5337, 0.8088], ["O", 0.18, 0.866, 0.6098], ["Sr", 0.828, 0.534, 0.8794], ["Sn", 0.8405, 0.8192, 0.9405], ["O", 0.3518, 0.6853, 0.6087], ["Sn", 0.2953, 0.8231, 0.6909], ["O", 0.5866, 0.9766, 0.8886], ["Sr", 0.3508, 0.8742, 0.8721], ["O", 0.846, 0.9615, 0.9136], ["O", 0.4014, 0.7388, 0.7702], ["Sn", 0.0223, 0.2, 0.6293], ["O", 0.4823, 0.4814, 0.9617], ["Sn", 0.6151, 0.8692, 0.8131], ["O", 0.1589, 0.2855, 0.8195], ["O", 0.8161, 0.6567, 0.6109], ["O", 0.2238, 0.414, 0.7619], ["Sn", 0.6445, 0.8478, 0.6882], ["O", 0.9779, 0.5018, 0.9643], ["O", 0.8474, 0.1757, 0.611], ["Sn", 0.6486, 0.1473, 0.7087], ["Sn", 0.9262, 0.5043, 0.8169], ["Sn", 0.0928, 0.4832, 0.8812], ["O", 0.5546, 0.4318, 0.7894], ["Sn", 0.7313, 0.4515, 0.689], ["O", 0.8004, 0.8366, 0.6735], ["Sr", 0.648, 0.1483, 0.6395], ["O", 0.847, 0.1949, 0.9605], ["O", 0.6082, 0.3863, 0.9021], ["O", 0.3512, 0.1824, 0.9618], ["O", 0.0608, 0.0819, 0.7416], ["O", 0.7366, 0.5579, 0.7215], ["Sn", 0.1952, 0.2956, 0.8594], ["Sn", 0.3245, 0.8325, 0.627], ["Sn", 0.5635, 0.9158, 0.7541], ["O", 0.9492, 0.4156, 0.8499], ["O", 0.0435, 0.3675, 0.6555], ["Sr", 0.054, 0.6084, 0.7539], ["O", 0.3122, 0.3556, 0.9075], ["Sr", 0.6351, 0.2602, 0.7813], ["O", 0.5099, 0.6269, 0.909], ["O", 0.164, 0.1048, 0.8645], ["O", 0.1751, 0.5167, 0.9204], ["Sr", 0.9975, 0.2341, 0.6976], ["O", 0.8634, 0.6474, 0.8213], ["O", 0.5274, 0.9938, 0.7919], ["O", 0.258, 0.9577, 0.9115], ["O", 0.727, 0.0577, 0.683], ["O", 0.0145, 0.5405, 0.6095], ["O", 0.8862, 0.3969, 0.783], ["Sr", 0.661, 0.9922, 0.9347], ["O", 0.5563, 0.2395, 0.6907], ["Sr", 0.3123, 0.1654, 0.6791], ["O", 0.9028, 0.3905, 0.9092], ["Sr", 0.0414, 0.8771, 0.8426], ["O", 0.2584, 0.504, 0.8605], ["Sn", 0.352, 0.5164, 0.9371], ["O", 0.7716, 0.9998, 0.8363], ["O", 0.0653, 0.0034, 0.801], ["Sr", 0.9482, 0.1398, 0.7947], ["Sr", 0.6819, 0.8233, 0.8788], ["O", 0.5157, 0.0453, 0.9634], ["O", 0.5861, 0.475, 0.6641], ["O", 0.2008, 0.8401, 0.966], ["O", 0.1607, 0.3462, 0.9597], ["Sn", 0.2437, 0.2635, 0.7463], ["Sn", 0.3366, 0.0108, 0.9472], ["O", 0.8827, 0.7284, 0.9097], ["Sr", 0.6457, 0.4103, 0.9472], ["O", 0.4502, 0.7209, 0.6776], ["Sn", 0.9955, 0.5202, 0.6491], ["O", 0.6625, 0.6029, 0.8629], ["O", 0.4235, 0.785, 0.8295], ["O", 0.7191, 0.9157, 0.7776], ["O", 0.2746, 0.3306, 0.7082], ["O", 0.1046, 0.6696, 0.88], ["O", 0.7027, 0.3751, 0.8303], ["O", 0.0123, 0.9731, 0.9602], ["O", 0.7769, 0.3997, 0.6489], ["O", 0.9289, 0.6241, 0.6737], ["Sn", 0.6361, 0.52, 0.8252], ["O", 0.695, 0.1232, 0.7463], ["Sr", 0.3497, 0.5274, 0.6429], ["Sr", 0.7824, 0.1801, 0.8685], ["Sr", 0.9379, 0.7938, 0.7067], ["O", 0.1354, 0.6342, 0.8043], ["O", 0.5075, 0.5029, 0.6098]]}, "structure_after_r2scan": {"lattice_angstrom": [[9.567, 5.524, 0.0], [-9.567, 5.524, 0.0], [0.0, 0.0, 49.072]], "sites_fractional": [["Ga", 0.9995, 0.5013, 0.574], ["Ga", 0.1637, 0.8334, 0.5729], ["Ga", 0.9984, 0.9998, 0.5728], ["Ga", 0.1688, 0.3356, 0.5722], ["Ga", 0.332, 0.6658, 0.5719], ["Ga", 0.3341, 0.1679, 0.5654], ["Ga", 0.4973, 0.4999, 0.5729], ["Ga", 0.6658, 0.8331, 0.565], ["Ga", 0.4997, 0.9988, 0.5712], ["Ga", 0.6607, 0.328, 0.5711], ["Ga", 0.8315, 0.6628, 0.5739], ["Ga", 0.8348, 0.1684, 0.5737], ["N", 0.1664, 0.6687, 0.559], ["N", 0.3324, 0.9996, 0.5582], ["N", 0.1651, 0.1658, 0.5584], ["N", 0.3337, 0.501, 0.5587], ["N", 0.4986, 0.8318, 0.5575], ["N", 0.4981, 0.3361, 0.5572], ["N", 0.6666, 0.6656, 0.5589], ["N", 0.833, 0.0017, 0.5585], ["N", 0.6678, 0.1646, 0.5589], ["N", 0.83, 0.497, 0.5594], ["N", 0.9962, 0.8315, 0.5599], ["N", 0.0006, 0.3343, 0.5596], ["Ga", 0.1661, 0.6665, 0.5195], ["Ga", 0.3328, 0.9983, 0.5183], ["Ga", 0.1652, 0.1669, 0.5184], ["Ga", 0.3334, 0.5002, 0.5192], ["Ga", 0.4982, 0.8327, 0.518], ["Ga", 0.5011, 0.3351, 0.5179], ["Ga", 0.6671, 0.6648, 0.5187], ["Ga", 0.8348, 0.0023, 0.5185], ["Ga", 0.6676, 0.1666, 0.5192], ["Ga", 0.8338, 0.5, 0.5197], ["Ga", 0.9993, 0.8326, 0.5198], ["Ga", 1.0, 0.3343, 0.5198], ["N", 0.0, 0.5, 0.5058], ["N", 0.1667, 0.8333, 0.5058], ["N", 0.0, 0.0, 0.5058], ["N", 0.1667, 0.3333, 0.5058], ["N", 0.3333, 0.6667, 0.5058], ["N", 0.3333, 0.1667, 0.5058], ["N", 0.5, 0.5, 0.5058], ["N", 0.6667, 0.8333, 0.5058], ["N", 0.5, 0.0, 0.5058], ["N", 0.6667, 0.3333, 0.5058], ["N", 0.8333, 0.6667, 0.5058], ["N", 0.8333, 0.1667, 0.5058], ["Ga", 0.0, 0.5, 0.4659], ["Ga", 0.1667, 0.8333, 0.4659], ["Ga", 0.0, 0.0, 0.4659], ["Ga", 0.1667, 0.3333, 0.4659], ["Ga", 0.3333, 0.6667, 0.4659], ["Ga", 0.3333, 0.1667, 0.4659], ["Ga", 0.5, 0.5, 0.4659], ["Ga", 0.6667, 0.8333, 0.4659], ["Ga", 0.5, 0.0, 0.4659], ["Ga", 0.6667, 0.3333, 0.4659], ["Ga", 0.8333, 0.6667, 0.4659], ["Ga", 0.8333, 0.1667, 0.4659], ["N", 0.1667, 0.6667, 0.4529], ["N", 0.3333, 1.0, 0.4529], ["N", 0.1667, 0.1667, 0.4529], ["N", 0.3333, 0.5, 0.4529], ["N", 0.5, 0.8333, 0.4529], ["N", 0.5, 0.3333, 0.4529], ["N", 0.6667, 0.6667, 0.4529], ["N", 0.8333, 1.0, 0.4529], ["N", 0.6667, 0.1667, 0.4529], ["N", 0.8333, 0.5, 0.4529], ["N", 0.0, 0.8333, 0.4529], ["N", 1.0, 0.3333, 0.4529], ["Ga", 0.1667, 0.6667, 0.413], ["Ga", 0.3333, 1.0, 0.413], ["Ga", 0.1667, 0.1667, 0.413], ["Ga", 0.3333, 0.5, 0.413], ["Ga", 0.5, 0.8333, 0.413], ["Ga", 0.5, 0.3333, 0.413], ["Ga", 0.6667, 0.6667, 0.413], ["Ga", 0.8333, 1.0, 0.413], ["Ga", 0.6667, 0.1667, 0.413], ["Ga", 0.8333, 0.5, 0.413], ["Ga", 0.0, 0.8333, 0.413], ["Ga", 1.0, 0.3333, 0.413], ["N", 0.0, 0.5, 0.3999], ["N", 0.1667, 0.8333, 0.3999], ["N", 0.0, 0.0, 0.3999], ["N", 0.1667, 0.3333, 0.3999], ["N", 0.3333, 0.6667, 0.3999], ["N", 0.3333, 0.1667, 0.3999], ["N", 0.5, 0.5, 0.3999], ["N", 0.6667, 0.8333, 0.3999], ["N", 0.5, 0.0, 0.3999], ["N", 0.6667, 0.3333, 0.3999], ["N", 0.8333, 0.6667, 0.3999], ["N", 0.8333, 0.1667, 0.3999], ["Ga", 0.0, 0.5, 0.3601], ["Ga", 0.1667, 0.8333, 0.3601], ["Ga", 0.0, 0.0, 0.3601], ["Ga", 0.1667, 0.3333, 0.3601], ["Ga", 0.3333, 0.6667, 0.3601], ["Ga", 0.3333, 0.1667, 0.3601], ["Ga", 0.5, 0.5, 0.3601], ["Ga", 0.6667, 0.8333, 0.3601], ["Ga", 0.5, 0.0, 0.3601], ["Ga", 0.6667, 0.3333, 0.3601], ["Ga", 0.8333, 0.6667, 0.3601], ["Ga", 0.8333, 0.1667, 0.3601], ["N", 0.1667, 0.6667, 0.347], ["N", 0.3333, 1.0, 0.347], ["N", 0.1667, 0.1667, 0.347], ["N", 0.3333, 0.5, 0.347], ["N", 0.5, 0.8333, 0.347], ["N", 0.5, 0.3333, 0.347], ["N", 0.6667, 0.6667, 0.347], ["N", 0.8333, 1.0, 0.347], ["N", 0.6667, 0.1667, 0.347], ["N", 0.8333, 0.5, 0.347], ["N", 0.0, 0.8333, 0.347], ["N", 1.0, 0.3333, 0.347], ["H", 0.3333, 1.0, 0.3262], ["H", 0.1667, 0.1667, 0.3262], ["H", 0.3333, 0.5, 0.3262], ["H", 0.5, 0.8333, 0.3262], ["H", 0.6667, 0.6667, 0.3262], ["H", 0.6667, 0.1667, 0.3262], ["H", 0.8333, 0.5, 0.3262], ["H", 0.0, 0.8333, 0.3262], ["H", 1.0, 0.3333, 0.3262], ["Ga", 0.0018, 0.5022, 0.001], ["Ga", 0.1674, 0.8326, 0.0023], ["Ga", 0.0017, 0.9958, 0.9974], ["Ga", 0.167, 0.3345, 0.9985], ["Ga", 0.3349, 0.6666, 0.9974], ["Ga", 0.3344, 0.1689, 0.9991], ["Ga", 0.4969, 0.5045, 0.999], ["Ga", 0.6692, 0.8311, 0.999], ["Ga", 0.5, 0.0008, 0.0006], ["Ga", 0.6691, 0.3321, 0.0103], ["Ga", 0.8316, 0.6661, 0.0001], ["Ga", 0.8398, 0.1694, 0.9986], ["N", 0.1699, 0.666, 0.0135], ["N", 0.3359, 0.0043, 0.0138], ["N", 0.1666, 0.1667, 0.0115], ["N", 0.3308, 0.4991, 0.013], ["N", 0.5022, 0.8346, 0.0121], ["N", 0.5014, 0.3358, 0.0129], ["N", 0.6646, 0.6645, 0.0136], ["N", 0.8372, 0.0018, 0.0119], ["N", 0.6709, 0.1648, 0.0136], ["N", 0.8349, 0.5018, 0.0145], ["N", 0.9989, 0.8311, 0.0136], ["N", 0.0019, 0.3342, 0.0131], ["Ga", 0.1683, 0.6666, 0.0527], ["Ga", 0.3337, 0.0009, 0.053], ["Ga", 0.1655, 0.1664, 0.0518], ["Ga", 0.3322, 0.5, 0.0523], ["Ga", 0.5, 0.8322, 0.052], ["Ga", 0.4968, 0.334, 0.0535], ["Ga", 0.666, 0.6665, 0.0527], ["Ga", 0.8342, 0.9999, 0.0518], ["Ga", 0.6675, 0.163, 0.0539], ["Ga", 0.8366, 0.5037, 0.0542], ["Ga", 0.9997, 0.8338, 0.0528], ["Ga", 0.0007, 0.3331, 0.0525], ["N", 0.0, 0.5, 0.066], ["N", 0.1667, 0.8333, 0.066], ["N", 0.0, 0.0, 0.066], ["N", 0.1667, 0.3333, 0.066], ["N", 0.3333, 0.6667, 0.066], ["N", 0.3333, 0.1667, 0.066], ["N", 0.5, 0.5, 0.066], ["N", 0.6667, 0.8333, 0.066], ["N", 0.5, 0.0, 0.066], ["N", 0.6667, 0.3333, 0.066], ["N", 0.8333, 0.6667, 0.066], ["N", 0.8333, 0.1667, 0.066], ["Ga", 0.0, 0.5, 0.1059], ["Ga", 0.1667, 0.8333, 0.1059], ["Ga", 0.0, 0.0, 0.1059], ["Ga", 0.1667, 0.3333, 0.1059], ["Ga", 0.3333, 0.6667, 0.1059], ["Ga", 0.3333, 0.1667, 0.1059], ["Ga", 0.5, 0.5, 0.1059], ["Ga", 0.6667, 0.8333, 0.1059], ["Ga", 0.5, 0.0, 0.1059], ["Ga", 0.6667, 0.3333, 0.1059], ["Ga", 0.8333, 0.6667, 0.1059], ["Ga", 0.8333, 0.1667, 0.1059], ["N", 0.1667, 0.6667, 0.1189], ["N", 0.3333, 1.0, 0.1189], ["N", 0.1667, 0.1667, 0.1189], ["N", 0.3333, 0.5, 0.1189], ["N", 0.5, 0.8333, 0.1189], ["N", 0.5, 0.3333, 0.1189], ["N", 0.6667, 0.6667, 0.1189], ["N", 0.8333, 1.0, 0.1189], ["N", 0.6667, 0.1667, 0.1189], ["N", 0.8333, 0.5, 0.1189], ["N", 0.0, 0.8333, 0.1189], ["N", 1.0, 0.3333, 0.1189], ["Ga", 0.1667, 0.6667, 0.1588], ["Ga", 0.3333, 1.0, 0.1588], ["Ga", 0.1667, 0.1667, 0.1588], ["Ga", 0.3333, 0.5, 0.1588], ["Ga", 0.5, 0.8333, 0.1588], ["Ga", 0.5, 0.3333, 0.1588], ["Ga", 0.6667, 0.6667, 0.1588], ["Ga", 0.8333, 1.0, 0.1588], ["Ga", 0.6667, 0.1667, 0.1588], ["Ga", 0.8333, 0.5, 0.1588], ["Ga", 0.0, 0.8333, 0.1588], ["Ga", 1.0, 0.3333, 0.1588], ["N", 0.0, 0.5, 0.1718], ["N", 0.1667, 0.8333, 0.1718], ["N", 0.0, 0.0, 0.1718], ["N", 0.1667, 0.3333, 0.1718], ["N", 0.3333, 0.6667, 0.1718], ["N", 0.3333, 0.1667, 0.1718], ["N", 0.5, 0.5, 0.1718], ["N", 0.6667, 0.8333, 0.1718], ["N", 0.5, 0.0, 0.1718], ["N", 0.6667, 0.3333, 0.1718], ["N", 0.8333, 0.6667, 0.1718], ["N", 0.8333, 0.1667, 0.1718], ["Ga", 0.0, 0.5, 0.2117], ["Ga", 0.1667, 0.8333, 0.2117], ["Ga", 0.0, 0.0, 0.2117], ["Ga", 0.1667, 0.3333, 0.2117], ["Ga", 0.3333, 0.6667, 0.2117], ["Ga", 0.3333, 0.1667, 0.2117], ["Ga", 0.5, 0.5, 0.2117], ["Ga", 0.6667, 0.8333, 0.2117], ["Ga", 0.5, 0.0, 0.2117], ["Ga", 0.6667, 0.3333, 0.2117], ["Ga", 0.8333, 0.6667, 0.2117], ["Ga", 0.8333, 0.1667, 0.2117], ["N", 0.1667, 0.6667, 0.2247], ["N", 0.3333, 1.0, 0.2247], ["N", 0.1667, 0.1667, 0.2247], ["N", 0.3333, 0.5, 0.2247], ["N", 0.5, 0.8333, 0.2247], ["N", 0.5, 0.3333, 0.2247], ["N", 0.6667, 0.6667, 0.2247], ["N", 0.8333, 1.0, 0.2247], ["N", 0.6667, 0.1667, 0.2247], ["N", 0.8333, 0.5, 0.2247], ["N", 0.0, 0.8333, 0.2247], ["N", 1.0, 0.3333, 0.2247], ["H", 0.3333, 1.0, 0.2455], ["H", 0.1667, 0.1667, 0.2455], ["H", 0.3333, 0.5, 0.2455], ["H", 0.5, 0.8333, 0.2455], ["H", 0.6667, 0.6667, 0.2455], ["H", 0.6667, 0.1667, 0.2455], ["H", 0.8333, 0.5, 0.2455], ["H", 0.0, 0.8333, 0.2455], ["H", 1.0, 0.3333, 0.2455], ["Sn", 0.1062, 0.9387, 0.7692], ["O", 0.1709, 0.9037, 0.6921], ["Sr", 0.3107, 0.1545, 0.82], ["Sr", 0.3572, 0.5741, 0.7258], ["O", 0.4634, 0.9309, 0.7173], ["O", 0.4027, 0.9431, 0.6602], ["Sn", 0.6586, 0.4726, 0.6278], ["Sn", 0.482, 0.4533, 0.8873], ["Sn", 0.3113, 0.8182, 0.8022], ["O", 0.2274, 0.8531, 0.7691], ["O", 0.2813, 0.925, 0.8317], ["O", 0.6867, 0.8242, 0.9624], ["O", 0.4878, 0.9747, 0.6074], ["O", 0.195, 0.6437, 0.7145], ["Sr", 0.9818, 0.8483, 0.6427], ["O", 0.8168, 0.6459, 0.9633], ["Sr", 0.1087, 0.1066, 0.9159], ["O", 0.6114, 0.7829, 0.7279], ["O", 0.1838, 0.3297, 0.6091], ["O", 0.3495, 0.6627, 0.9609], ["O", 0.1911, 0.675, 0.6554], ["O", 0.6036, 0.2971, 0.6064], ["O", 0.9924, 0.0156, 0.6092], ["O", 0.0234, 0.2537, 0.884], ["O", 0.8159, 0.3184, 0.7029], ["O", 0.5926, 0.6592, 0.8116], ["Sr", 0.6982, 0.6531, 0.7642], ["O", 0.4054, 0.363, 0.8504], ["Sn", 0.9947, 0.3596, 0.9421], ["O", 0.0766, 0.1247, 0.6616], ["O", 0.9501, 0.7602, 0.7557], ["Sr", 0.0643, 0.6874, 0.9291], ["O", 0.3005, 0.1368, 0.7671], ["Sr", 0.3052, 0.5155, 0.8092], ["O", 0.176, 0.8571, 0.61], ["Sr", 0.8138, 0.5172, 0.88], ["Sn", 0.8373, 0.8126, 0.9408], ["O", 0.3493, 0.678, 0.6089], ["Sn", 0.286, 0.8094, 0.6913], ["O", 0.5873, 0.9634, 0.8885], ["Sr", 0.3508, 0.8437, 0.8737], ["O", 0.8446, 0.9552, 0.9143], ["O", 0.3924, 0.7224, 0.7704], ["Sn", 0.0175, 0.1907, 0.6298], ["O", 0.4748, 0.4782, 0.9623], ["Sn", 0.6067, 0.8488, 0.813], ["O", 0.1501, 0.2644, 0.8192], ["O", 0.8139, 0.65, 0.6113], ["O", 0.2183, 0.4082, 0.7626], ["Sn", 0.6379, 0.8311, 0.6881], ["O", 0.9745, 0.4966, 0.9644], ["O", 0.8424, 0.1661, 0.6112], ["Sn", 0.6375, 0.1294, 0.7088], ["Sn", 0.9194, 0.4931, 0.8176], ["Sn", 0.0803, 0.4671, 0.8812], ["O", 0.548, 0.4152, 0.7901], ["Sn", 0.7228, 0.4343, 0.689], ["O", 0.7984, 0.8258, 0.6745], ["Sr", 0.6421, 0.1379, 0.6402], ["O", 0.8435, 0.189, 0.961], ["O", 0.5931, 0.3762, 0.903], ["O", 0.3539, 0.1763, 0.9615], ["O", 0.0403, 0.0679, 0.7485], ["O", 0.7251, 0.5387, 0.7214], ["Sn", 0.182, 0.2788, 0.859], ["Sn", 0.3189, 0.8221, 0.6275], ["Sn", 0.5549, 0.8994, 0.7545], ["O", 0.9399, 0.3993, 0.8498], ["O", 0.0363, 0.3551, 0.656], ["Sr", 0.0586, 0.5982, 0.7558], ["O", 0.3044, 0.348, 0.9095], ["Sr", 0.6281, 0.2455, 0.7819], ["O", 0.4996, 0.6206, 0.9089], ["O", 0.1568, 0.0915, 0.8662], ["O", 0.1669, 0.5092, 0.9201], ["Sr", 0.9871, 0.2183, 0.6984], ["O", 0.8564, 0.6318, 0.8253], ["O", 0.5225, 0.9756, 0.7929], ["O", 0.2602, 0.941, 0.911], ["O", 0.716, 0.0398, 0.6833], ["O", 0.0115, 0.5275, 0.6098], ["O", 0.8749, 0.3976, 0.7825], ["Sr", 0.6608, 0.9878, 0.9343], ["O", 0.5474, 0.2243, 0.6909], ["Sr", 0.3011, 0.1496, 0.682], ["O", 0.8938, 0.3789, 0.9094], ["Sr", 0.0478, 0.8519, 0.8484], ["O", 0.2465, 0.4876, 0.8608], ["Sn", 0.344, 0.5108, 0.9374], ["O", 0.7622, 0.9819, 0.8362], ["O", 0.059, 0.9716, 0.8057], ["Sr", 0.9377, 0.1001, 0.7969], ["Sr", 0.6881, 0.8154, 0.8789], ["O", 0.5113, 0.0337, 0.9633], ["O", 0.5806, 0.463, 0.6642], ["O", 0.1918, 0.8378, 0.9659], ["O", 0.1559, 0.3428, 0.9602], ["Sn", 0.2259, 0.247, 0.7497], ["Sn", 0.3346, 0.0025, 0.9467], ["O", 0.8792, 0.7224, 0.9095], ["Sr", 0.6312, 0.4005, 0.9477], ["O", 0.4446, 0.7059, 0.6772], ["Sn", 0.9891, 0.5078, 0.6495], ["O", 0.6487, 0.5871, 0.8635], ["O", 0.4178, 0.763, 0.8301], ["O", 0.709, 0.8934, 0.7775], ["O", 0.2542, 0.3035, 0.711], ["O", 0.0911, 0.6544, 0.8795], ["O", 0.691, 0.3564, 0.8314], ["O", 0.0073, 0.9684, 0.9607], ["O", 0.7709, 0.3888, 0.6483], ["O", 0.9215, 0.6088, 0.6742], ["Sn", 0.6281, 0.5035, 0.8261], ["O", 0.6853, 0.107, 0.7465], ["Sr", 0.3446, 0.5165, 0.6428], ["Sr", 0.7679, 0.1651, 0.8668], ["Sr", 0.9273, 0.7723, 0.7081], ["O", 0.1297, 0.6201, 0.8061], ["O", 0.5074, 0.5006, 0.6097]]}, "definitions": "The barrier for holes is the channel's valence edge less the insulator's, and that for electrons is the insulator's conduction edge less the channel's. By our own rule, the glass's valence edge passes over one filled level for every 20 anions, which in oxides usually puts it 0.2 to 0.7 eV under the highest, and with nitrogen can put it further. Its conduction edge passes over up to as many empty levels that are spread over fewer than ten atoms.", "run_times": ["r²SCAN and HSE06 on the channel's crystal (4 atoms): 11 s on 16 vCPUs (Intel Xeon).", "melt, quench and vibrations of the glass with PET-MAD, 6 runs (105 atoms): 1,059 to 1,743 s each on 4 vCPUs (AMD EPYC, Intel Xeon).", "r²SCAN relaxation of the glass in the DFT code, 6 runs (105 atoms): 160 to 940 s each on 16 vCPUs (AMD EPYC, Intel Xeon).", "levels of the glass in the DFT code, once with HSE06 and twice with dielectric-dependent PBE0, 6 runs (105 atoms): 333 to 503 s each on 16 vCPUs (AMD EPYC).", "melt and quench of the insulator on the channel with PET-MAD, 10 runs (287 atoms): 869 to 1,868 s each on 16 vCPUs (AMD EPYC, Intel Xeon).", "r²SCAN relaxation of the stack in the DFT code, 10 runs (377 atoms): 442 to 875 s each on 16 vCPUs (AMD EPYC, Intel Xeon)."]}